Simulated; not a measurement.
{"formula": "Al2TiBr8", "space_group": "Pnnm", "property": "electric field gradients and quadrupole couplings", "method": {"name": "r²SCAN+U+rVV10 (U = 1.4 eV on Ti)", "program": "dft", "known_error": "In our tests on 74 crystals, none a known magnet or with a U, 83 quadrupole couplings lay typically 10% from the measured ones, but small ones can be far off, and in four salts with nearly degenerate d orbitals Fe's Mössbauer splittings were mostly 1.6 to 3 times too large."}, "notes": ["The gradients are for atoms at rest. Vzz is the tensor's principal value of largest size. A coupling is the size of eQVzz/h, for the isotope's tabulated quadrupole moment Q (Stone, IAEA, INDC(NDS)-0833, 2021). A site's number counts its element's sites in the structure's order.", "The gradients are those of the magnetic state, whose order, uneven filling of the orbitals or slight distortion can give a site a gradient or an asymmetry that the structure's symmetry forbids. Where it makes a site's atoms differ, the largest is given. An NQR line leaves out the hyperfine field of that order, which would split it.", "The remaining notes are on the crystal's structure and ground state.", "In our tests on five chlorides and bromides, the gap in r²SCAN with a U was up to 1.5 eV too narrow.", "r²SCAN+U+rVV10 can choose the wrong magnetic order, or give one to a crystal that really has none."], "caution": "Some of these results are doubtful; see the notes after them.", "structure": {"cell": {"a": 6.307, "b": 13.264, "c": 8.048}, "sites": [["Al", "4g", 0.3974, 0.1786, 0], ["Ti", "2a", 0, 0, 0], ["Br", "4g", 0.2323, 0.8247, 0], ["Br", "4g", 0.2803, 0.3398, 0], ["Br", "8h", 0.2376, 0.5874, 0.2747]], "relaxed_in": "r²SCAN+U+rVV10 (U = 1.4 eV on Ti)", "starting_structure": "a measured one from the Crystallography Open Database"}, "values": {"sites": {"Al": {"Vzz_1e21_V_per_m2": -1.42, "asymmetry": 0.35, "isotope": "27Al", "quadrupole_coupling_size_MHz": 5.04, "highest_NQR_line_MHz": 1.48}, "Ti": {"Vzz_1e21_V_per_m2": -5.27, "asymmetry": 0.53, "isotope": "49Ti", "quadrupole_coupling_size_MHz": 31.5, "highest_NQR_line_MHz": 6.55}, "Br1": {"Vzz_1e21_V_per_m2": 28.2, "asymmetry": 0.41, "Vzz_axis": "towards a neighbouring Al", "isotope": "79Br", "quadrupole_coupling_size_MHz": 211, "highest_NQR_line_MHz": 108}, "Br2": {"Vzz_1e21_V_per_m2": 31.4, "asymmetry": 0.0, "Vzz_axis": "towards a neighbouring Al", "isotope": "79Br", "quadrupole_coupling_size_MHz": 234, "highest_NQR_line_MHz": 117}, "Br3": {"Vzz_1e21_V_per_m2": 22.4, "asymmetry": 0.96, "Vzz_axis": "towards a neighbouring Al", "isotope": "79Br", "quadrupole_coupling_size_MHz": 167, "highest_NQR_line_MHz": 95.8}}}, "ground_state": {"method": "r²SCAN+U+rVV10", "program": "dft", "energy_above_hull_meV_per_atom": 0, "magnetic_order": "antiferromagnetic"}, "notes_on_the_results": {"notes": ["By Löwdin's projections, Br1's p orbital along the axis of Vzz holds 1.62 electrons, and the two across it 1.88 each on average; Br2's p orbital along the axis of Vzz holds 1.62 electrons, and the two across it 1.90 each on average; Br3's p orbital along the axis of Vzz holds 1.65 electrons, and the two across it 1.86 each on average. These counts move charge from anions to cations, so they compare only between sites with like neighbours, and to about 0.03 electron. In our tests such counts followed large changes of a gradient, but not always those of about 10%.", "Where the asymmetry is near 1, Vzz's sign and axis say little.", "The remaining notes are on the crystal's structure and ground state.", "The crystal's relaxation began in space group Pnn2 with 22 atoms in the primitive cell, and ended within 0.03 Å of the higher symmetry of space group Pnnm.", "The electrons with a U may settle in several states, and this is the lowest that a search found in this cell."]}, "run_times": {"this_property": ["r²SCAN+U+rVV10 single point with electric field gradients (44 atoms, 32 k-points, spin-polarised): 90 s on 16 vCPUs (AMD EPYC).", "r²SCAN+U+rVV10 single point (44 atoms, 32 k-points, spin-polarised): 2.5 min on 16 vCPUs (AMD EPYC).", "Together these used 64 vCPU-minutes."]}}